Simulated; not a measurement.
{"formula": "LiMnF4·H2O", "space_group": "Pnma", "property": "a calculation that gave no result", "of": {"calculation": "magnetocrystalline anisotropy", "settings": {"functional": "r2SCAN", "self-consistent": false}}, "method": {"name": "magnetocrystalline anisotropy, for the crystal as relaxed in r²SCAN+U (U = 1.7 eV on Mn)", "program": "dft"}, "notes": ["The remaining notes are on the crystal's structure and ground state.", "In our tests on five chlorides and bromides, the gap in r²SCAN with a U was up to 1.5 eV too narrow. We have tested no fluoride, whose gap may be several eV too narrow.", "r²SCAN+U can choose the wrong magnetic order, or give one to a crystal that really has none."], "caution": "The crystal's structure or ground state is in some doubt; see the notes after the results.", "structure": {"cell": {"a": 5.321, "b": 12.256, "c": 5.422}, "sites": [["Li", "4c", 0.2084, 0.25, 0.2694], ["Mn", "4a", 0, 0, 0], ["O", "4c", 0.4503, 0.25, 0.9565], ["H", "8d", 0.1029, 0.6864, 0.3642], ["F", "8d", 0.0364, 0.6407, 0.8885], ["F", "8d", 0.2198, 0.544, 0.3163]], "relaxed_in": "r²SCAN+U (U = 1.7 eV on Mn)", "starting_structure": "a calculated one from the Materials Project"}, "ground_state": {"method": "r²SCAN+U", "program": "dft", "energy_above_hull_meV_per_atom": 0, "magnetic_order": "ferromagnetic", "kind_of_order_is_decided_in_this_method": false}, "notes_on_the_results": {"notes": ["The anisotropy is not settled, since the spins' response to spin–orbit coupling comes out unstable. An unstable response may be the method's fault, or the calculated collinear order may be no minimum.", "The remaining notes are on the crystal's structure and ground state.", "The magnetic order is undecided, since the lowest states are too close to rank with confidence.", "The gap depends on the order: in r²SCAN+U and on the same k-points, another state, with opposed spins and no net moment, has a gap that is 0.06 eV wider."]}, "run_times": {"this_calculation": ["r²SCAN single point with force-theorem magnetic anisotropy, stopped by an error, 3 runs (36 atoms, 36 k-points, spin-polarised): 46 s to 1.8 min each on 16 vCPUs (AMD EPYC), summing to 3.4 min."]}}